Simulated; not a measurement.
{"formula": "Sr2InSn2", "space_group": "C2/m", "property": "band gap", "method": {"name": "HSE06, without phonons or spin–orbit coupling, but for the values that name the coupling", "program": "dft", "known_error": "In our tests HSE06 closed several narrow gaps, of up to 0.3 eV, and an optical one of 0.75 eV. A zero can also be false where the real crystal has a lower symmetry."}, "values": {"band_gap_eV": 0.0, "band_gap_with_spin_orbit_eV": 0.0}, "structure": {"cell": {"a": 12.509, "b": 4.944, "c": 11.664, "beta": 116.14}, "sites": [["Sr", "4i", 0.0054, 0, 0.1732], ["Sr", "4i", 0.178, 0, 0.6051], ["In", "4i", 0.3045, 0, 0.1533], ["Sn", "4i", 0.3471, 0, 0.9214], ["Sn", "4i", 0.4638, 0, 0.6071]], "relaxed_in": "r²SCAN", "starting_structure": "a calculated one from the Alexandria database"}, "ground_state": {"method": "r²SCAN", "program": "dft", "energy_above_hull_meV_per_atom": 43, "band_gap_eV": 0.0, "band_gap_with_spin_orbit_eV": 0.0, "magnetic_order": "none"}, "notes_on_the_results": {"notes": ["The valence and conduction bands overlap, by at least 0.38 eV.", "When HSE06 is made self-consistent with spin–orbit coupling, any gap is still under 0.05 eV."]}, "run_times": {"this_property": ["HSE06 single point with band energies (10 atoms, 64 k-points, bands at 11 k-points): 25 s on 16 vCPUs (AMD EPYC).", "HSE06+SOC single point with band energies (10 atoms, 64 k-points, bands at 3 k-points): 2.4 min on 32 vCPUs (AMD EPYC).", "Together these used 82 vCPU-minutes."]}}